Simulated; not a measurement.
{"material": "amorphous Al₂Ti₂O₇ on GaN", "family": "amorphous insulators on GaN and silicon carbide", "design": {"channel": "GaN", "host": "Ti", "guest": "Al", "share": 0.5, "nitrogen": 0}, "what": "one cell of amorphous Al₂Ti₂O₇", "formula": "Al20Ti20O70", "method": "Quenched from the melt with the learned potential PET-MAD, which also gave the vibrations, and relaxed with its cell in r²SCAN (our DFT code). The gap with vibrations is from one snapshot, so its difference from the gap at rest is noisy. A gap is at Γ. It passes over one filled level for every 20 anions, and up to as many empty ones that are spread over fewer than ten atoms. The optical permittivity is from r²SCAN in VASP.", "check_against_measurements": {"summary": "Barriers for holes were compared with 18 photoemission values from three groups, mostly of simple oxides on GaN. A change of insulator within one group's values was 0.63 eV off, against 1.03 eV for predicting no change, but among the metal oxides alone it was hardly better than predicting no change. Barriers for electrons failed the same check (1.6 eV off, no better than no change), and oxynitrides, the interface's own dipole and the other properties are unchecked.", "properties": {"barrier for holes": {"bar": "missed, with an error in a change of 0.63 eV, where 0.5 was allowed and predicting no change gives 1.03", "least_change_taken_as_resolved": "0.65 eV"}}, "failed": {"barrier for electrons": "an error in a change of 1.63 eV, against a bar of 0.50 and 1.60 for predicting no change"}}, "known_limit": "Against 12 measured cases on GaN and SiC, ten of this method's conduction edges were within about 0.8 eV, as often high as low. MgO's was about 3 eV too low, and that of an oxide of Al and Ti 1.5 eV too high. So a change in the barrier for electrons between insulators was no better than predicting none.", "caveats": ["By our own rule, a cell is partly crystallised if its cations' strongest Bragg peak is over half a perfect crystal's. Glassy ones have 0.15 to 0.4 of it, and some lie between.", "The hybrid's gaps of these glasses can miss those of real films by about 2 eV either way. Silica's is 9.9 eV against a measured 8.9 (Afanas'ev and Stesmans, 2000), and MgO's barriers on GaN are 2.3 eV for holes and 0.1 for electrons, against a measured 1.2 and 2.8 (Supardan and colleagues, 2019)."], "quench_ps": 13.8, "partly_crystallised": false, "density_g_cm3": 3.181, "optical_permittivity_zz": 3.76, "gap_ev": {"r2scan": 3.248, "hse06": 4.523, "dielectric_dependent_pbe0": 5.457, "dielectric_dependent_pbe0_with_vibrations": 5.727}, "cations": {"Al": {"anions_around": 4.55, "median_bond_angstrom": 1.8}, "Ti": {"anions_around": 5.2, "median_bond_angstrom": 1.92}}, "largest_force_left_ev_angstrom": 0.026, "structure_from_learned_potential": {"lattice_angstrom": [[11.11, 0.0, 0.0], [0.0, 11.11, 0.0], [0.0, 0.0, 11.11]], "sites_fractional": [["O", 0.4072, 0.7525, 0.2342], ["Al", 0.1767, 0.3619, 0.4348], ["O", 0.8231, 0.0967, 0.0915], ["O", 0.5813, 0.1277, 0.009], ["Al", 0.7366, 0.7182, 0.7237], ["O", 0.3055, 0.8956, 0.7774], ["Al", 0.388, 0.5622, 0.6734], ["O", 0.6522, 0.7103, 0.5898], ["O", 0.6335, 0.9138, 0.0291], ["Ti", 0.0808, 0.9786, 0.2652], ["O", 0.0589, 0.4287, 0.6596], ["Ti", 0.1709, 0.9528, 0.8544], ["O", 0.4855, 0.1238, 0.4678], ["Ti", 0.7341, 0.0471, 0.9667], ["O", 0.4987, 0.9931, 0.2401], ["O", 0.002, 0.65, 0.0876], ["O", 0.416, 0.4379, 0.0341], ["Ti", 0.9025, 0.9433, 0.728], ["Al", 0.5208, 0.1372, 0.3124], ["O", 0.8269, 0.7606, 0.3992], ["O", 0.0911, 0.0034, 0.4264], ["Al", 0.1379, 0.2669, 0.1764], ["Al", 0.5008, 0.749, 0.5324], ["O", 0.2472, 0.3615, 0.8518], ["Ti", 0.4793, 0.8553, 0.7945], ["O", 0.6799, 0.179, 0.3222], ["O", 0.9468, 0.5902, 0.5501], ["O", 0.3088, 0.2774, 0.51], ["Al", 0.7283, 0.8352, 0.4987], ["Ti", 0.4275, 0.6142, 0.9914], ["O", 0.4506, 0.5883, 0.5009], ["O", 0.8318, 0.8231, 0.6463], ["Ti", 0.8745, 0.7369, 0.1969], ["O", 0.5824, 0.806, 0.402], ["O", 0.3475, 0.8071, 0.4452], ["Ti", 0.9626, 0.1236, 0.4888], ["O", 0.1594, 0.1093, 0.8858], ["Ti", 0.1146, 0.5911, 0.5771], ["O", 0.8525, 0.2546, 0.4985], ["Ti", 0.3058, 0.6238, 0.3382], ["O", 0.7821, 0.4654, 0.464], ["Al", 0.7517, 0.3336, 0.8429], ["Ti", 0.4354, 0.3844, 0.8695], ["O", 0.4069, 0.2125, 0.8733], ["O", 0.2284, 0.5644, 0.708], ["O", 0.3612, 0.9696, 0.0429], ["O", 0.8379, 0.3255, 0.2663], ["Ti", 0.1228, 0.5563, 0.0804], ["Ti", 0.2848, 0.829, 0.0675], ["O", 0.2315, 0.3285, 0.2878], ["O", 0.0245, 0.4127, 0.4107], ["O", 0.5419, 0.9967, 0.8224], ["O", 0.5449, 0.1742, 0.6739], ["Al", 0.8426, 0.6087, 0.428], ["O", 0.5917, 0.3427, 0.8554], ["O", 0.8171, 0.3774, 0.7053], ["O", 0.8079, 0.695, 0.0243], ["O", 0.1846, 0.6035, 0.2463], ["O", 0.7181, 0.792, 0.1964], ["O", 0.1512, 0.8586, 0.9876], ["O", 0.9706, 0.8647, 0.2118], ["O", 0.7023, 0.986, 0.5351], ["O", 0.2199, 0.5255, 0.4663], ["Al", 0.2585, 0.2209, 0.9249], ["O", 0.4003, 0.4949, 0.2845], ["O", 0.4068, 0.7218, 0.6694], ["Al", 0.6656, 0.7611, 0.9984], ["Ti", 0.2406, 0.1112, 0.4708], ["Al", 0.9539, 0.4348, 0.2732], ["O", 0.2574, 0.2656, 0.0762], ["O", 0.2191, 0.8791, 0.2224], ["O", 0.6284, 0.5798, 0.3157], ["O", 0.064, 0.1305, 0.1967], ["O", 0.7339, 0.1726, 0.8503], ["O", 0.5654, 0.6584, 0.0741], ["Al", 0.1441, 0.4582, 0.7915], ["Ti", 0.4668, 0.2807, 0.5667], ["Al", 0.5224, 0.4952, 0.3933], ["Ti", 0.9063, 0.4076, 0.5787], ["O", 0.8962, 0.5823, 0.2777], ["O", 0.1554, 0.7496, 0.5775], ["O", 0.4398, 0.5555, 0.8357], ["O", 0.2667, 0.6395, 0.0396], ["O", 0.3, 0.0523, 0.337], ["O", 0.064, 0.519, 0.9148], ["O", 0.8399, 0.6231, 0.7946], ["O", 0.471, 0.2561, 0.2305], ["O", 0.1017, 0.2177, 0.484], ["Al", 0.3647, 0.9039, 0.3059], ["Al", 0.7343, 0.3196, 0.4045], ["Al", 0.5648, 0.0394, 0.5799], ["Ti", 0.823, 0.1579, 0.2401], ["O", 0.9403, 0.0744, 0.6381], ["O", 0.8928, 0.0609, 0.346], ["O", 0.0527, 0.8952, 0.763], ["O", 0.6308, 0.7599, 0.8364], ["O", 0.4334, 0.4044, 0.6742], ["O", 0.575, 0.3573, 0.4549], ["Al", 0.5585, 0.1643, 0.8443], ["Al", 0.5101, 0.0054, 0.0793], ["O", 0.4144, 0.7756, 0.9407], ["O", 0.4857, 0.9038, 0.6151], ["Al", 0.3655, 0.3529, 0.18], ["Ti", 0.5844, 0.7225, 0.2554], ["Ti", 0.2859, 0.8471, 0.6065], ["Ti", 0.8925, 0.5729, 0.9353], ["O", 0.8266, 0.9475, 0.8716], ["O", 0.0522, 0.4047, 0.149], ["O", 0.2601, 0.0099, 0.5914], ["O", 0.8201, 0.43, 0.9493]]}, "structure_after_r2scan": {"lattice_angstrom": [[11.265, -0.31, 0.023], [-0.31, 10.964, -0.16], [0.023, -0.16, 11.071]], "sites_fractional": [["O", 0.4172, 0.7356, 0.2382], ["Al", 0.1724, 0.3598, 0.4329], ["O", 0.8257, 0.1139, 0.083], ["O", 0.5793, 0.1343, 0.0101], ["Al", 0.7369, 0.7254, 0.7285], ["O", 0.3094, 0.8921, 0.7795], ["Al", 0.3911, 0.5592, 0.6729], ["O", 0.6475, 0.7193, 0.5977], ["O", 0.6334, 0.9222, 0.0363], ["Ti", 0.1066, 0.9706, 0.2654], ["O", 0.0565, 0.4275, 0.6602], ["Ti", 0.1711, 0.9495, 0.8463], ["O", 0.4819, 0.1187, 0.4662], ["Ti", 0.7298, 0.0568, 0.9627], ["O", 0.4878, 0.9893, 0.2378], ["O", 0.0045, 0.6431, 0.0894], ["O", 0.4164, 0.4409, 0.0353], ["Ti", 0.9067, 0.952, 0.732], ["Al", 0.5118, 0.1376, 0.3111], ["O", 0.8265, 0.7624, 0.4042], ["O", 0.0743, 0.0048, 0.4266], ["Al", 0.1347, 0.2616, 0.1723], ["Al", 0.5023, 0.7482, 0.5336], ["O", 0.2473, 0.3604, 0.8486], ["Ti", 0.4854, 0.847, 0.7996], ["O", 0.667, 0.1822, 0.3239], ["O", 0.9576, 0.5951, 0.5539], ["O", 0.3063, 0.2695, 0.507], ["Al", 0.7288, 0.8385, 0.5023], ["Ti", 0.4291, 0.6136, 0.9977], ["O", 0.454, 0.583, 0.5051], ["O", 0.8311, 0.8315, 0.6458], ["Ti", 0.8798, 0.7342, 0.1973], ["O", 0.5868, 0.8039, 0.4041], ["O", 0.3501, 0.796, 0.4426], ["Ti", 0.9504, 0.1275, 0.4864], ["O", 0.1545, 0.1067, 0.8805], ["Ti", 0.1227, 0.5878, 0.5793], ["O", 0.8447, 0.2594, 0.5013], ["Ti", 0.3109, 0.618, 0.3357], ["O", 0.7839, 0.4723, 0.4692], ["Al", 0.7479, 0.3427, 0.8445], ["Ti", 0.4371, 0.3862, 0.8654], ["O", 0.404, 0.2119, 0.8714], ["O", 0.2347, 0.5596, 0.7078], ["O", 0.3564, 0.9767, 0.0342], ["O", 0.8313, 0.3298, 0.2692], ["Ti", 0.1221, 0.5506, 0.0767], ["Ti", 0.2796, 0.8288, 0.0505], ["O", 0.2268, 0.3216, 0.2878], ["O", 0.0257, 0.4133, 0.4089], ["O", 0.5454, 0.9971, 0.8245], ["O", 0.5424, 0.1758, 0.6733], ["Al", 0.8562, 0.6145, 0.4338], ["O", 0.5907, 0.349, 0.8574], ["O", 0.8136, 0.3874, 0.7084], ["O", 0.8192, 0.7065, 0.0239], ["O", 0.1908, 0.5901, 0.2415], ["O", 0.7259, 0.7929, 0.1946], ["O", 0.1451, 0.8541, 0.9773], ["O", 0.9835, 0.86, 0.2176], ["O", 0.7027, 0.9921, 0.5348], ["O", 0.2255, 0.5218, 0.4675], ["Al", 0.2569, 0.2209, 0.921], ["O", 0.4005, 0.4855, 0.2869], ["O", 0.4129, 0.7211, 0.6739], ["Al", 0.6773, 0.7705, 0.0084], ["Ti", 0.2224, 0.1044, 0.4749], ["Al", 0.9566, 0.435, 0.2727], ["O", 0.2532, 0.2696, 0.0721], ["O", 0.2304, 0.856, 0.2122], ["O", 0.6277, 0.574, 0.3117], ["O", 0.0841, 0.1111, 0.1927], ["O", 0.7284, 0.1805, 0.8474], ["O", 0.571, 0.6618, 0.0721], ["Al", 0.146, 0.4541, 0.7909], ["Ti", 0.4622, 0.2745, 0.5657], ["Al", 0.5211, 0.4912, 0.3937], ["Ti", 0.9038, 0.413, 0.5819], ["O", 0.9042, 0.5838, 0.2823], ["O", 0.1682, 0.748, 0.584], ["O", 0.4418, 0.5588, 0.8389], ["O", 0.265, 0.6392, 0.0316], ["O", 0.2812, 0.0285, 0.3433], ["O", 0.0631, 0.517, 0.9105], ["O", 0.8395, 0.6331, 0.7945], ["O", 0.4586, 0.2482, 0.2273], ["O", 0.0946, 0.2197, 0.4879], ["Al", 0.3662, 0.889, 0.304], ["Al", 0.7303, 0.3242, 0.4084], ["Al", 0.5666, 0.0423, 0.5757], ["Ti", 0.805, 0.1621, 0.2373], ["O", 0.938, 0.0834, 0.6401], ["O", 0.8815, 0.0755, 0.3385], ["O", 0.0503, 0.8924, 0.7557], ["O", 0.6355, 0.7645, 0.8447], ["O", 0.4336, 0.4016, 0.6769], ["O", 0.5723, 0.3571, 0.4573], ["Al", 0.5551, 0.1671, 0.8454], ["Al", 0.5054, 0.0071, 0.0755], ["O", 0.4203, 0.7794, 0.9445], ["O", 0.4809, 0.9075, 0.6111], ["Al", 0.3619, 0.3496, 0.1806], ["Ti", 0.5915, 0.7179, 0.2563], ["Ti", 0.2979, 0.8534, 0.6095], ["Ti", 0.8975, 0.5824, 0.9318], ["O", 0.8245, 0.9551, 0.8728], ["O", 0.049, 0.3945, 0.1468], ["O", 0.2529, 0.0116, 0.5975], ["O", 0.8188, 0.4405, 0.9538]]}, "run_times": ["r²SCAN and HSE06 on the channel's crystal in our DFT code (4 atoms): 11 s on 16 vCPUs (Intel Xeon).", "melt, quench and vibrations of the glass with PET-MAD, 6 runs (110 atoms): 818 to 1,363 s each on 4 vCPUs (Intel Xeon).", "r²SCAN relaxation of the glass in our DFT code, 6 runs (110 atoms): 114 to 442 s each on 16 vCPUs (AMD EPYC, Intel Xeon).", "levels of the glass in our DFT code, once with HSE06 and twice with dielectric-dependent PBE0, 6 runs (110 atoms): 258 to 387 s each on 16 vCPUs (AMD EPYC, Intel Xeon).", "melt and quench of the insulator on the channel with PET-MAD, 10 runs (298 atoms): 894 to 2,779 s each on 16 vCPUs (AMD EPYC, Intel Xeon).", "r²SCAN relaxation of the stack in our DFT code, 10 runs (388 atoms): 297 to 1,218 s each on 16 vCPUs (AMD EPYC, Intel Xeon)."]}